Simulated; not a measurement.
{"formula": "In7GeIrO8", "space_group": "F-43m", "property": "point defect", "of": {"defect": "Cl on O's site", "site": ["O", "16e", 0.8796, 0.8796, 0.8796]}, "method": {"name": "HSE06 supercell at one k-point, with the atoms held where r²SCAN left them after a search in PBEsol, and corrected for its size", "program": "VASP 6.6.1, with our DFT code for the band gap and the permittivities, and pydefect 0.10.1 for the correction", "known_error": "Twenty donors' levels were 0.13 eV from measured ones on average, but the eight deeper than 0.1 eV were 0.3 off and the worst 1.2."}, "notes": ["Only the nearest neighbours are listed, so longer bonds may be left out.", "A shallow level's depth isn't the hybrid's own, since the model takes its mass and permittivity from the study in r²SCAN.", "The remaining notes are on the crystal's structure and ground state.", "The gap of an oxide of Zn, Cd, In or tetravalent Sn in r²SCAN is often half the real one."], "caution": "Some of these results are doubtful; see the notes after them.", "structure": {"cell": {"a": 10.162}, "sites": [["In", "4a", 0, 0, 0], ["In", "24g", 0.5007, 0.25, 0.25], ["Ge", "4b", 0.5, 0.5, 0.5], ["Ir", "4c", 0.25, 0.25, 0.25], ["O", "16e", 0.6011, 0.6011, 0.6011], ["O", "16e", 0.8796, 0.8796, 0.8796]], "relaxed_in": "r²SCAN", "starting_structure": "a calculated one from the Materials Project"}, "values": {"host_band_gap_eV": 1.38, "stable_charges": [1, 0], "transition_levels": [{"charges": "+1/0", "above_valence_band_eV": 1.38, "below_conduction_band_eV": 0.0, "kind": "shallow donor"}]}, "ground_state": {"method": "r²SCAN", "program": "our DFT code", "energy_above_hull_meV_per_atom": 0, "magnetic_order": "none"}, "notes_on_the_results": {"notes": ["Charges from +1 to −1 were calculated, in a supercell of 68 atoms whose images lie 10.2 Å apart. There, at one mean-value k-point, away from Γ, VASP relaxed eleven defect structures with PBEsol, and then, with r²SCAN, the best at each charge that the defect held. A relaxation stops, often at its first step in the second functional, once it is predicted to gain under 4 meV more in the first or 8 meV in the second, and that gain is counted. One that runs out of steps may have up to 50 meV left. The size correction (after Kumagai and Oba) uses a static permittivity of 16.5. Of two sites it is on the one that is lowest at a charge of +1, by 0.63 eV in PBEsol. Its other charges were started only there, and on another site its levels may differ.", "VASP then ran HSE06 on two of the defect's structures and on the perfect cell, with the atoms held. Those are the states that were stable in r²SCAN or might become so, and the hybrid hasn't tested any other charge. The valence-band top is the perfect cell's highest level, moved by r²SCAN's step from its k-point to the true top, and the gap of 1.4 eV is HSE06's by our DFT code. These values leave out spin–orbit coupling, which narrows the ground state's gap by 0.10 eV.", "As the Fermi level rises through the gap, the defect's charge goes from +1 to 0. (+1/0) is shallow: no deeper state of its electron was found, and a hydrogen-like model with a calculated band mass of 0.14 free-electron masses binds it by under 0.01 eV. No negative state was found to be stable in the gap.", "Counting from the valence-band top, the study from r²SCAN's energies, in the same gap, has (+1/0) shallow, under 0.01 eV from the conduction-band bottom by a hydrogen-like model.", "At a charge of +1, it has 4 In at 2.67 to 2.71 Å and 6 O at 3.09 to 3.19 Å, where O had 4 In at 2.12 to 2.22 Å and 3 O at 2.84 Å, and lies 0.6 Å off the site, and one In atom has moved 1.2 Å away from the defect's site.", "In HSE06 some of the charge is in a band at a charge of 0, so that state is left out.", "This method can miss carriers that trap themselves on low-spin Co in its oxides, so it may miss one on Ir here, and a shallow level may in truth be deep. At a charge of −1 the extra electrons spread widely from each of the search's usual starting structures that settled in PBEsol, whose conduction band lies too low. So four distorted starting structures were relaxed again at a k-point where that band lies 0.70 eV higher. The lowest structure that kept those electrons localised gave no such state back at the usual k-point, with its atoms held. A DX centre isn't ruled out.", "These further numbers aren't settled. A state at a charge of 0 isn't counted, since some of the charge is in a band. If it is counted, then by HSE06's own states, at +1 and 0, (+1/0) lies 0.85 eV inside the conduction band. The energy of so spread an electron depends on the cell. At its one k-point, the perfect crystal's lowest empty level lies 0.96 eV above the conduction-band bottom, and the electron gains up to 0.12 eV by exchange with itself."]}, "run_times": {"this_property": ["Our DFT code, HSE06 single point (17 atoms, 4×4×4 k-mesh): 34 s on 16 vCPUs (AMD EPYC).", "Our DFT code, r²SCAN single point with band energies (17 atoms, 4×4×4 k-mesh, bands at 4 k-points): 11 s on 4 vCPUs (AMD EPYC).", "Our DFT code, r²SCAN DFPT Γ-point phonons, permittivity and Born charges with their ground state (17 atoms, 5×5×5 k-mesh, further k-points of its own for the field's response): 2.2 min on 16 vCPUs (AMD EPYC).", "pydefect, finite-size charge corrections, 12 runs: 2 to 3 s each on 4 vCPUs, summing to 29 s.", "Its runs, timed or not, include those on the perfect crystal, and the semilocal search for the defect's structures."]}}